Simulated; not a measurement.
{"formula": "Sr2Ir3O8", "space_group": "C2/m", "property": "dielectric response", "method": {"name": "PBEsol+U (U = 2.5 eV on Ir) perturbation theory, at 0 K, in its magnetic order and averaged over that order's domains", "program": "dft", "known_error": "In our tests of PBEsol on magnetic insulators, nearly all with a U, the electronic permittivity was typically 17% above the measured one (17 crystals, whose mean errors ran from 5 to 40%), and the static one typically 15% off, mostly too high, and at worst by about 43% (19, many measured at room temperature), but no tested crystal had a moment on a 4d or 5d metal."}, "notes": ["The indices and the reflectance, at normal incidence, hold well below the gap and above the vibrations, and the polarisability is by Clausius and Mossotti's relation. A single permittivity is a mean over directions, and the single index and the reflectance follow from the mean electronic permittivity. The principal indices are listed lowest first, and the birefringence is their spread.", "Tensors have x along a and y in the plane of a and b, and a Born tensor is that of the atom at its site's listed position, with a row for each direction of the field. An element's sites are numbered in the structure's order.", "The listed frequencies are harmonic, at Γ and transverse, with each degenerate set given once. Stability away from Γ wasn't calculated.", "The remaining notes are on the crystal's structure and ground state.", "The ground state's two gaps alone don't show whether spin–orbit coupling has inverted the bands.", "The magnetic orders were compared without spin–orbit coupling, which is strong on Ir, and can change which is lowest.", "r²SCAN can choose the wrong magnetic order, or give one to a crystal that really has none."], "caution": "Some of these results are doubtful; see the notes after them.", "structure": {"cell": {"a": 11.358, "b": 6.361, "c": 5.391, "beta": 110.76}, "sites": [["Sr", "4i", 0.2801, 0, 0.8325], ["Ir", "2a", 0, 0, 0], ["Ir", "4h", 0, 0.2546, 0.5], ["O", "4i", 0.0918, 0, 0.4088], ["O", "4i", 0.4013, 0, 0.5409], ["O", "8j", 0.097, 0.2189, 0.8868]], "relaxed_in": "r²SCAN", "starting_structure": "a calculated one from the Alexandria database"}, "values": {"static_permittivity": 14.8, "electronic_permittivity": 10.2, "ionic_permittivity": 4.57, "refractive_index": 3.2, "principal_refractive_indices": [2.217, 3.316, 3.845], "birefringence": 1.628, "reflectance_below_the_gap": 0.274, "electronic_polarisability_Å3_per_formula_unit": 32.4, "static_permittivity_tensor": [[11.5, 0, -2.5], [0, 19.1, 0], [-2.5, 0, 13.8]], "electronic_permittivity_tensor": [[5.99, 0, -2.32], [0, 14.8, 0], [-2.32, 0, 9.92]], "born_charges_e": [{"site": "Sr", "mean": 2.7, "tensor": [[3.46, 0, 0.44], [0, 2.3, 0], [0.44, 0, 2.34]]}, {"site": "Ir1", "mean": 4.43, "tensor": [[3.58, 0, -2.43], [0, 5.17, 0], [-3.57, 0, 4.54]]}, {"site": "Ir2", "mean": 2.59, "tensor": [[1.26, 0, 0.31], [0, 3.71, 0], [0.01, 0, 2.81]]}, {"site": "O1", "mean": -2.1, "tensor": [[-1.42, 0, 0.23], [0, -2.63, 0], [0.72, 0, -2.24]]}, {"site": "O2", "mean": -1.25, "tensor": [[-1.46, 0, 0.28], [0, -1.69, 0], [-0.15, 0, -0.61]]}, {"site": "O3", "mean": -2.08, "tensor": [[-1.82, -0.66, -0.02], [-0.65, -2.14, 0.73], [0.38, 0.48, -2.29]]}], "infrared_active_frequencies_cm-1": [118, 128, 139, 169, 178, 235, 296, 324, 362, 462, 506, 516, 524, 529, 554, 562, 577, 586], "permittivity_that_each_adds": [0.37, 0.16, 0.54, 0.91, 0.04, 0.08, 0.01, 0.13, 0.32, 0.1, 0.01, 0.12, 0.74, 0.65, 0.11, 0.04, 0.13, 0.1], "other_optical_frequencies_cm-1": [116, 137, 143, 161, 180, 244, 268, 279, 368, 458, 468, 509, 535, 550, 560, 570, 589, 641], "highest_polar_longitudinal_frequency_cm-1": 615}, "ground_state": {"method": "r²SCAN", "program": "dft", "energy_above_hull_meV_per_atom": 27, "magnetic_order": "antiferromagnetic"}, "notes_on_the_results": {"notes": ["In r²SCAN the gap is under 0.3 eV, so the crystal was relaxed again in PBEsol+U, with a U of 2.5 eV on Ir. These results are for that crystal, and the structure that is given is the one from which it began. The new cell is 1.4% smaller, and its gap on the k-mesh is 0.41 eV.", "The k-mesh may be coarse for the vibrations. It wasn't refined further, since a small error in their forces would change the static permittivity by under 4%.", "The least direct gap is only 0.51 eV in PBEsol+U, whose gaps are usually too narrow, so the electronic permittivity and the figures that grow with it may be too large. In our tests r²SCAN's ε∞ was 7% above measurement in GaAs, but 29% in Cu₂O, whose band edge has d states.", "Of the 4.57 that the ions add to the mean permittivity, 0.91 comes from the vibration at 169 cm⁻¹ (kinetic energy 62% Sr and 34% Ir), 0.74 from that at 524 cm⁻¹ (88% O and 11% Ir) and 0.65 from that at 529 cm⁻¹ (89% O and 11% Ir). The lowest vibration that adds 0.1 or more is at 118 cm⁻¹ (67% Sr and 28% Ir), and adds 0.37. The polar vibrations' mean frequency, weighted by what each adds and taken over inverse squares, is 204 cm⁻¹.", "The lowest optical vibration's kinetic energy is 61% Ir and 29% Sr, and the highest one's 99% O.", "Spin–orbit coupling may invert the bands, and these values, which leave it out, could then be far off.", "With so narrow a gap the electronic permittivity can be far off.", "The structure's symmetry forbids piezoelectricity.", "A separate calculation in HSE06, on the structure that is given, gave a mean electronic permittivity of 6.18. HSE06 was usually the nearer to measurement in our tests on magnets, so this record's electronic permittivity and indices may be too high by more than its known error says. But with so narrow a gap HSE06's can be far off too.", "The remaining notes are on the crystal's structure and ground state.", "In its magnetic order, a distortion strains the crystal by up to 0.9% and shifts atoms by up to 0.04 Å, which is averaged out in the structure that is given.", "Without a U, the gap in r²SCAN of a compound with moments on an open d shell can be several times too narrow."]}, "run_times": {"this_property": ["PBEsol+U single point, 5 runs (26 atoms, 24 k-points, spin-polarised): 22 to 30 s each on 4 vCPUs (AMD EPYC), summing to 2.1 min.", "PBEsol+U single point, 2 runs (26 atoms, spin-polarised): 25 s (120 k-points) and 30 s (144 k-points) on 16 vCPUs (AMD EPYC).", "PBEsol+U search for the lowest filling of the orbitals (26 atoms, 8 k-points, spin-polarised, light settings): 34 s on 4 vCPUs (AMD EPYC).", "PBEsol+U relaxation (26 atoms, 60 k-points, spin-polarised, 9 steps): 39 s on 16 vCPUs (AMD EPYC).", "PBEsol+U single point with band energies, 3 runs (26 atoms, 120 k-points, spin-polarised): from 23 s (bands at 15 k-points) to 51 s (bands at 196 k-points) on 16 vCPUs (AMD EPYC), summing to 1.9 min.", "PBEsol+U DFPT Γ-point phonons, permittivity and Born charges with their ground state (26 atoms, 120 k-points, further k-points of its own for the field's response, spin-polarised): 13 min on 16 vCPUs (AMD EPYC).", "Together these used 4.6 vCPU-hours."]}}